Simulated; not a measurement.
{"formula": "Fr2AgMoCl6", "space_group": "Fm-3m", "property": "refractive index and optical absorption", "method": {"name": "r²SCAN+U+rVV10 by independent particles, moved to HSE06's gap, without excitons, local fields, phonons or spin–orbit coupling", "program": "dft", "known_error": "We have no test on magnets, and in our tests on 54 other crystals with direct gaps over 1.2 eV, it missed the refractive index measured below the gap by 3% on average."}, "notes": ["In a magnet one shift for all transitions is crude, and those within an ion's own shell, which colour many such crystals, are missing.", "Spin–orbit coupling, which is left out, may change the gap and this spectrum.", "The onsets share the error of HSE06's gap. In our one test on a magnet of a 4d or 5d metal HSE06's gap was about 2 eV wider than the measured one, and in 44 magnetic insulators of 3d metals it missed by 0.7 eV on average.", "The remaining notes are on the crystal's structure and ground state.", "Nearly all the compounds of Fr from which the hull is built are copies of like elements' compounds, so a missing competing phase is likelier than usual.", "r²SCAN+U+rVV10 can choose the wrong magnetic order, or give one to a crystal that really has none."], "caution": "Some of these results are doubtful; see the notes after them.", "values": {"refractive_index_at_long_wavelengths": 1.96, "electronic_permittivity": 3.86, "refractive_index_at_589_nm": 2.04, "abbe_number": 16, "onset_of_direct_absorption_at_1_per_μm_eV": 3.52, "onset_above_band_gap_eV": 0.71, "onset_of_direct_absorption_at_10_per_μm_eV": 3.71, "direct_absorption_at_589_nm_per_μm": 0, "efficiency_of_an_ideal_solar_cell_0.5_μm_thick_by_direct_absorption_percent": 1.1}, "structure": {"cell": {"a": 10.392}, "sites": [["Fr", "8c", 0.25, 0.25, 0.25], ["Ag", "4a", 0, 0, 0], ["Mo", "4b", 0.5, 0.5, 0.5], ["Cl", "24e", 0.261, 0, 0]], "relaxed_in": "r²SCAN+U+rVV10 (U = 2.7 eV on Mo)", "starting_structure": "a guess, made by putting other elements into another crystal's structure, with its cell estimated from like compounds, by learned potentials and a fit to DFT's volumes"}, "ground_state": {"method": "r²SCAN+U+rVV10", "program": "dft", "energy_above_hull_meV_per_atom": 0, "magnetic_order": "antiferromagnetic"}, "notes_on_the_results": {"notes": ["Every transition is moved up by 0.08 eV, which makes the least direct gap 2.81 eV, as in HSE06. That is also its band gap.", "The transition across r²SCAN+U+rVV10's least direct gap is forbidden or nearly so: its Kane energy 2|p|²/m is under 0.01 eV. The first transition at that point whose mean Kane energy is 1 eV or more lies 1.42 eV higher.", "Direct absorption that is under 1 per μm, but can still matter in a thick piece, begins at the least direct gap of 2.81 eV.", "Up to 10 eV, the mean ε₂, smoothed by 0.1 eV, has peaks of 3.7 at 4.0 eV, 2.4 at 5.0 eV and 3.3 at 5.9 eV.", "Sunlight (AM1.5G) offers 3.0 mA/cm² above the band gap of 2.81 eV, of which a film 500 nm thick on a mirror, with no reflection at its front, absorbs 0.5. With only the radiative loss of a perfect absorber with that gap, a film's efficiency would be 1.1%.", "The order of its spins splits polarisations that the given structure makes alike, so the spread of the onsets is unsure, and the birefringence may owe something to that order.", "The remaining notes are on the crystal's structure and ground state.", "The gap in r²SCAN+U+rVV10 may be too narrow, but a U on Mo or W can also open a gap in a crystal that is really a metal."]}, "run_times": {"this_property": ["HSE06 single point, 2 runs (20 atoms, 8 k-points, spin-polarised): 11 to 13 s each on 32 vCPUs.", "PBEsol+U single point (20 atoms, 4 k-points, spin-polarised): 19 s on 4 vCPUs (Intel Xeon).", "r²SCAN+U+rVV10 single point with independent-particle optics, 2 runs (20 atoms, 108 k-points, spin-polarised): 42 s (1 k-point for the optics, 53 empty bands) and 12 min (110 empty bands, k·p interpolation between the k-points) on 16 vCPUs (Intel Xeon).", "Together these used 3.6 vCPU-hours."]}}